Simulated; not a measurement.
{"material": "amorphous Ge₂₇As₁₉Se₅₄", "family": "selector and phase-change alloys", "design": {"base": "Se", "second": "Ge", "second_percent": 27, "third": "As", "third_percent": 19, "fourth": null, "fourth_percent": 0}, "nominal_atomic_percent": {"As": 19.0, "Ge": 27.0, "Se": 54.0}, "method": "One cell of this glass, which learned potentials quenched from the melt and DFT then relaxed. One cell's values scatter about the glass's. The melts were cooled under a load, which was chosen to bring six trial glasses near their measured densities. So fast a quench leaves more disorder than a real glass has, and the composition may really crystallise or unmix. VASP then calculated the cells in r²SCAN+rVV10 at one k-point, without spin. A cell counts as relaxed if no force is over 0.15 eV/Å. A learned potential proposes how the ions follow a strain or a field, and directions in which it slides are pinned. That can leave one cell's modulus a fifth too high. The moduli are Voigt's averages, an upper bound. Neighbours are counted within 0.4 Å of the sum of their covalent radii but not across four-membered rings, and their means are over the atoms. The mean bond length averages each kind of bond's median. The formation energy is from the elements' crystals and molecules, whose runs had their own cutoff and k-meshes, with no correction. The electrons' responses are plain r²SCAN's. The spectrum is of independent electrons on a finer mesh, with the empty bands raised by HSE06's shift. Tauc's line is fitted where α is 100,000 to 400,000 per cm. The index is at 1550 nm, from that spectrum alone. The index leaves out the defects' absorption, below the Tauc gap or under 0.25 eV in r²SCAN. A nearly gapless cell's index can be a fifth from the others'.", "check_against_measurements": {"summary": "Against measurements on chalcogenide films and glasses, this method's mean error, and its root-mean-square error in a change, were: density 3% low and 4% (32 cases, and 1 with no value); Young's modulus 14% low and 20% (32 cases); index 7% high and 11% (18 cases); dielectric constant κ 4% high and 24% (8 cases, and 2 with no value); Tauc gap 22% low and 29% (27 cases). Over amorphous materials of all sorts, they were 1% high and 2% for 50 bond lengths, and 1% high and 13% for 53 coordination numbers. Between like materials the Tauc gap did no better than predicting no change. There were too few cases to judge dielectric constant κ. No formation energy or thermal conductivity was compared.", "properties": {"density": {"bar": "met", "least_change_taken_as_resolved": "10%"}, "Young's modulus": {"bar": "missed, with an error in a change of 20%, against a bar of 13% and 44% for predicting no change", "least_change_taken_as_resolved": "22%"}, "refractive index": {"bar": "missed, with an error in a change of 11%, against a bar of 3.5% and 22% for predicting no change", "least_change_taken_as_resolved": "13%"}, "mean bond length": {"bar": "missed, with an error in a change of 2.7% among films, against a bar of 2% and 22% for predicting no change", "least_change_taken_as_resolved": "4%"}, "mean coordination number": {"bar": "missed, with an error in a change of 13% (15% among films), against a bar of 10% and 69% for predicting no change", "least_change_taken_as_resolved": "17%"}}, "failed": {"Tauc gap, between like materials": "an error in a change of 29%, against a bar of 9% and 24% for predicting no change"}}, "atoms_in_the_cell": {"As": 20, "Ge": 28, "Se": 56}, "density_g_per_cm3": 4.433, "youngs_modulus_gpa": 18.75, "mean_coordination": 2.712, "mean_bond_length_angstrom": 2.416, "formation_energy_ev_per_atom": -0.124, "bulk_modulus_gpa": 16.087, "shear_modulus_gpa": 7.18, "failures": [], "structure_from_the_learned_potential": {"cubic_cell_side_angstrom": 14.376, "positions_angstrom": {"As": [[0.71, 7.365, 10.423], [6.847, 12.151, 11.082], [3.698, 7.3, 5.652], [7.489, 1.713, 2.402], [9.803, 9.701, 5.932], [5.536, 9.604, 2.753], [11.05, 3.228, 11.349], [11.374, 13.347, 8.986], [12.843, 8.064, 11.254], [6.037, 1.736, 13.458], [5.967, 12.185, 13.369], [6.009, 2.944, 8.798], [11.402, 10.785, 4.351], [13.285, 0.275, 9.949], [6.742, 9.611, 4.872], [5.322, 4.151, 10.949], [4.588, 7.453, 3.393], [10.958, 10.055, 8.128], [6.384, 5.827, 3.588], [10.409, 6.574, 1.855]], "Ge": [[9.208, 13.83, 6.025], [9.559, 2.246, 7.967], [12.657, 2.588, 9.52], [0.998, 0.345, 5.889], [9.09, 10.648, 13.302], [5.343, 4.898, 7.326], [10.592, 9.737, 2.185], [0.079, 6.484, 0.519], [3.755, 0.197, 11.118], [6.986, 12.048, 4.866], [0.937, 5.792, 4.456], [3.637, 13.726, 1.006], [0.106, 4.138, 11.911], [5.531, 7.586, 8.905], [12.987, 1.734, 14.35], [4.635, 9.546, 6.196], [0.522, 11.129, 10.713], [0.733, 14.194, 8.384], [0.273, 0.269, 2.855], [12.455, 7.408, 5.564], [3.114, 6.872, 1.515], [11.811, 7.858, 9.012], [2.67, 2.893, 4.385], [8.783, 8.096, 10.494], [9.948, 3.465, 1.054], [6.492, 5.026, 1.086], [2.822, 13.19, 13.002], [3.916, 11.354, 3.426]], "Se": [[6.894, 10.061, 13.915], [0.481, 12.883, 4.43], [0.812, 11.806, 8.417], [6.556, 7.394, 11.045], [1.715, 5.016, 2.227], [1.512, 8.445, 0.841], [5.43, 2.71, 1.395], [13.319, 9.535, 4.92], [10.114, 7.389, 5.442], [11.507, 13.613, 6.594], [2.03, 9.278, 10.858], [8.716, 9.942, 9.016], [0.35, 3.769, 9.596], [13.381, 6.747, 7.647], [3.947, 2.455, 12.217], [12.327, 4.934, 12.387], [11.368, 1.218, 12.705], [1.645, 4.402, 6.181], [8.789, 3.626, 3.124], [1.455, 6.022, 12.453], [2.911, 0.736, 8.958], [2.181, 1.162, 1.81], [13.088, 14.042, 1.165], [8.973, 12.929, 3.845], [3.033, 11.189, 5.623], [5.449, 13.18, 3.437], [7.455, 12.671, 7.136], [8.839, 1.421, 0.387], [10.395, 11.561, 0.67], [7.196, 3.502, 12.348], [8.493, 1.704, 5.952], [8.191, 3.857, 9.016], [0.58, 12.766, 12.425], [6.146, 0.055, 10.631], [11.651, 3.224, 7.471], [0.725, 2.392, 13.43], [8.686, 8.269, 1.951], [2.396, 11.72, 1.694], [10.011, 6.372, 9.452], [9.941, 8.547, 12.542], [9.602, 0.513, 9.595], [4.97, 9.844, 8.525], [12.094, 8.15, 1.11], [9.627, 5.485, 14.198], [3.268, 0.942, 5.762], [3.975, 11.173, 12.514], [12.713, 10.457, 11.269], [14.177, 1.97, 4.494], [9.114, 12.557, 11.884], [1.564, 8.041, 4.883], [12.987, 5.662, 4.071], [12.257, 3.315, 1.602], [4.577, 6.114, 14.259], [3.647, 6.125, 8.644], [6.896, 6.718, 7.178], [5.251, 4.129, 4.97]]}}, "structure_relaxed_by_dft": {"cubic_cell_side_angstrom": 14.389, "positions_angstrom": {"As": [[0.667, 7.397, 10.503], [6.815, 12.042, 11.264], [3.619, 7.196, 5.863], [7.342, 2.011, 2.592], [9.75, 9.597, 6.081], [5.416, 9.422, 2.786], [11.11, 3.261, 11.261], [11.507, 13.418, 9.024], [12.831, 8.147, 11.373], [6.26, 1.728, 13.45], [5.906, 12.142, 13.517], [5.97, 2.902, 8.804], [11.291, 10.708, 4.441], [13.419, 0.423, 9.842], [6.701, 9.486, 4.859], [5.571, 4.031, 10.955], [4.482, 7.265, 3.544], [11.015, 10.079, 8.209], [6.436, 5.808, 3.417], [10.401, 6.467, 1.818]], "Ge": [[9.204, 13.756, 6.063], [9.587, 2.292, 7.969], [12.749, 2.707, 9.439], [1.09, 0.511, 5.768], [9.094, 10.672, 13.45], [4.811, 4.833, 7.345], [10.546, 9.687, 2.272], [14.348, 6.53, 0.502], [3.836, 0.165, 11.124], [6.966, 11.939, 4.834], [0.875, 5.702, 4.385], [3.578, 13.804, 1.019], [0.161, 4.192, 11.887], [5.507, 7.618, 9.018], [13.035, 1.75, 14.284], [4.631, 9.479, 6.263], [0.465, 11.218, 10.613], [0.834, 14.325, 8.269], [0.194, 0.308, 2.835], [12.419, 7.347, 5.625], [2.958, 6.904, 1.597], [11.79, 7.877, 9.132], [3.248, 3.064, 4.102], [8.779, 8.203, 10.609], [9.966, 3.395, 1.036], [6.465, 5.308, 0.841], [2.839, 13.178, 12.985], [3.871, 11.278, 3.395]], "Se": [[6.929, 10.083, 14.189], [0.591, 12.958, 4.412], [0.628, 11.925, 8.304], [6.587, 7.539, 11.165], [1.528, 4.979, 2.084], [1.332, 8.496, 0.977], [5.506, 2.925, 1.199], [13.25, 9.447, 4.878], [10.069, 7.288, 5.593], [11.515, 13.5, 6.603], [1.977, 9.353, 10.526], [8.801, 10.077, 9.16], [0.446, 3.865, 9.554], [13.396, 6.84, 7.739], [4.087, 2.418, 12.255], [12.368, 4.955, 12.352], [11.374, 1.265, 12.664], [1.915, 4.288, 5.919], [8.87, 3.815, 3.115], [1.478, 6.085, 12.537], [3.079, 0.646, 8.896], [2.066, 1.232, 1.747], [13.084, 14.065, 1.082], [8.967, 12.865, 3.867], [3.083, 11.178, 5.644], [5.484, 13.05, 3.341], [7.397, 12.612, 7.111], [8.806, 1.357, 0.598], [10.419, 11.552, 0.806], [7.559, 3.26, 12.195], [8.593, 1.636, 5.934], [8.111, 3.971, 8.743], [0.585, 12.823, 12.363], [6.215, 14.32, 10.654], [11.655, 3.338, 7.424], [0.77, 2.422, 13.381], [8.684, 8.159, 1.98], [2.368, 11.752, 1.657], [9.949, 6.439, 9.565], [9.958, 8.59, 12.655], [9.688, 0.541, 9.588], [5.049, 9.92, 8.554], [12.084, 8.114, 1.225], [9.626, 5.413, 14.155], [3.398, 1.063, 5.583], [3.963, 11.113, 12.501], [12.678, 10.533, 11.262], [13.988, 1.935, 4.483], [9.078, 12.576, 12.042], [1.504, 7.947, 4.883], [12.913, 5.491, 4.244], [12.304, 3.326, 1.53], [4.496, 6.424, 14.292], [3.568, 6.321, 9.177], [6.643, 6.642, 7.22], [5.725, 3.867, 4.682]]}}, "run_times": ["melt and quench on a learned NEP in LAMMPS, and an anneal on PET-MAD-S 1.6, 6 runs (96 to 104 atoms): 744 to 1,178 s each on 4 vCPUs (AMD EPYC, Intel Xeon).", "r²SCAN+rVV10 relaxation in VASP, 6 runs (96 to 104 atoms): 502 to 2,324 s each on 16 vCPUs (AMD EPYC, Intel Xeon).", "r²SCAN response to a field in VASP, 4 runs (96 to 104 atoms): 1,009 to 3,881 s each on 16 vCPUs (AMD EPYC, Intel Xeon).", "r²SCAN+rVV10 force constants in VASP, 4 runs (96 to 104 atoms): 433 to 728 s each on 16 vCPUs (AMD EPYC, Intel Xeon).", "r²SCAN+rVV10 elastic constants in VASP, 6 runs (96 to 104 atoms): 774 to 1,220 s each on 16 vCPUs (AMD EPYC).", "HSE06 levels in VASP, 4 runs (96 to 104 atoms): 167 to 208 s each on 16 vCPUs (AMD EPYC, Intel Xeon).", "r²SCAN optical spectrum in VASP, 4 runs (96 to 104 atoms): 348 to 628 s each on 16 vCPUs (AMD EPYC, Intel Xeon)."]}